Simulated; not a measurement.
{"formula": "BaPt2Sn", "space_group": "Pmmn", "property": "optical response and colour of a metal", "method": {"name": "r²SCAN", "program": "dft", "known_error": "In our tests on 21 metals, its reflectance near 633 nm missed the measured one by 4 percentage points in the median, but by 19 to 28 in copper, TiN and AuAl₂, and in an earlier test by 38 in VN."}, "notes": ["The spectrum is that of independent particles, without local fields or spin–orbit coupling. The free electrons' damping isn't calculated, but taken as 0.1 eV. The transitions between bands are smeared by 0.1 eV, and their lifetimes, which would smooth peaks and dips, are left out.", "A reflectance is a flat surface's at normal incidence, and the colour is that of its mirror reflection in daylight. They and ε are means over polarisations. The film is free-standing and has that mean ε, and the sunlight is AM1.5G. The sphere is far smaller than the wavelength, and a value for a range is a mean over photon energy.", "The lowest plasmon is taken as the first energy at which ε₁ rises through zero with an ε₂ under 2, or under 5 if that zero is sharp. The strongest peak of energy loss can lie far higher. Over 8 eV ε₁ often grazes zero, so the plasmon can be many eV wide, and another zero could have counted. Its energy hasn't been tested against measurement."], "values": {"unscreened_plasma_energy_of_free_electrons_eV": 3.6, "least_unscreened_plasma_energy_over_polarisations_eV": 1.25, "polarisation_of_plasmon_and_onset": "along b", "lowest_plasmon_eV": 10.95, "interband_onset_eV": null, "reflectance_percent": {"450 nm": 39, "550 nm": 56, "633 nm": 59, "650 nm": 59}, "permittivity_at_633_nm": {"ε1": -2.0, "ε2": 12}, "interband_ε2": {"0.5 eV": 36, "0.75 eV": 41, "1 eV": 37, "1.25 eV": 22, "1.5 eV": 15, "2 eV": 12, "3 eV": 7.5, "5 eV": 5.9}, "plasmonic_quality_−ε1/ε2_at_633_nm": 0.17, "colour_CIELAB": {"L*": 79, "a*": -2, "b*": 16, "C*": 16}, "sunlight_absorbed_by_an_opaque_piece_percent": 45, "daylight_through_a_10_nm_film_percent": 38, "width_of_hyperbolic_range_eV": 0.59, "absorption_of_a_small_sphere_in_water_um2_per_um3": {"400 to 700 nm": 24, "700 to 1350 nm": 4.1}, "mean_interband_ε2_from_800_to_2500_nm": 31}, "structure": {"origin_choice": 2, "cell": {"a": 4.629, "b": 7.298, "c": 6.143}, "sites": [["Ba", "2a", 0.25, 0.25, 0.1341], ["Pt", "4e", 0.25, 0.0563, 0.6152], ["Sn", "2b", 0.25, 0.75, 0.3661]], "relaxed_in": "r²SCAN", "starting_structure": "a guess, made by putting other elements into a known structure and scaling its cell"}, "ground_state": {"method": "r²SCAN", "program": "dft", "energy_above_hull_meV_per_atom": 46, "magnetic_order": "none"}, "notes_on_the_results": {"notes": ["The free electrons' plasma energy is 3.60 eV (4.1 along a, 4.5 along b and 1.2 along c). The plasmon is given for light polarised along b, where the crystal conducts best. That polarisation's ε₁ first rises through zero at 2.94 eV, but with an ε₂ of 5.1 that is too damped to count as a plasmon. The lowest zero that is sharp, or has little loss, is the plasmon at 10.95 eV.", "Up to 8 eV, the mean ε₂ of the transitions between bands has a local peak of 49 at 0.8 eV. For light polarised along b, the ε₂ of the transitions between bands is already over 1 at 0.3 eV, the lowest energy that is looked at, so no onset is given. A clear window, in which it stays under 1 just above the plasmon, is looked for only where the plasmon lies under 5 eV.", "At 633 nm, by axis, ε is −11 + 11i along a, −9.2 + 13i along b and 15 + 13i along c. Depending on the polarisation, it reflects 70% along a, 64% along b and 42% along c, a contrast of 28 points.", "Between 0.5 and 5 eV, a small sphere of it in water absorbs with its most prominent peak at 2.73 eV, where its cross-section for each volume is 35 μm² per μm³ and ε is −2.0 + 5.4i for the polarisation that absorbs most. By 5 eV that cross-section has risen further, to 73. The sphere's plasmon needs ε₁ near −3.5 and a small ε₂.", "From 1.42 eV to 2.01 eV the crystal is hyperbolic: ε₁ is negative for one polarisation and positive for another, and in both larger in size than ε₂. The loss matters least at 1.80 eV, where ε is −15 + 13i along a, −9.4 + 17i along b and 14 + 8.5i along c. Its lower end is set by the negative ε₁, and just beyond it ε is −28 + 28i along a. Its upper end is set by the positive ε₁, and just beyond it ε is 14 + 14i along c.", "The remaining notes are on the crystal's structure and ground state.", "Another structure of this formula, one from Alexandria in space group Pnma, lies 20 meV per atom below the crystal."]}, "run_times": {"this_property": ["r²SCAN single point with independent-particle optics (8 atoms, 280 k-points, 140-point k-mesh for the optics, 149 bands, k·p interpolation between the k-points): 98 s on 4 vCPUs (AMD EPYC)."]}}